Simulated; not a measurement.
{"material": "amorphous TiO₂", "defect": "Ce in place of Ti", "method": "These results are calculated by density functional theory, in the hybrid HSE06 unless a key names another functional. The film is modelled by 6 periodic cells, with no surface, which were chosen from 8 for a low energy and a wide gap. First the learned potential PET-MAD-S 1.6 quenched them from the melt at about 50 K/ps, with springs to keep hot anions from pairing. r²SCAN then aged each by keeping whichever of over 100 local disturbances lowered it, and r²SCAN+rVV10 relaxed it to zero stress. Plain r²SCAN then relaxed its atoms once more. Each site is a random Ti atom of a cell. The film only relaxes about the defect, and isn't melted or annealed with it, so an impurity that was there during growth may be bonded otherwise. Our plane-wave PAW DFT code relaxed each charge at fixed volume and spin, first in r²SCAN (500 eV) from distorted starts and from the neighbouring charges' structures, and then in HSE06 (450 eV) from the best of those, at Γ. Spin–orbit coupling and zero-point motion are left out. Charged cells have Kumagai and Oba's correction, and vertical levels that of Gake et al., both in our own code, with the film's dielectric constants from perturbation theory in r²SCAN, at Γ in one to three of its cells.", "known_error": "In our tests, mostly on vacancies, H and main-group guests in oxides and nitrides, a site's thermodynamic level in HSE06 moved by 0.05 eV in VASP at the same structures (root mean square), by 0.2 in a cell four times as large, and by 0.2 with 60% more starts, which moved a mean of six sites by 0.1. Most hardly moved, and a few by 1 eV or more. Those starts moved HSE06's vertical levels by 0.4 eV, and formation energies in both HSE06 and r²SCAN by 0.2, apart from two sites in Si₃N₄. Where we compared them, HSE06's gaps of such cells lay from about 1.5 eV under measured ones (SiO₂ and AlN) to about 1 over (Nb₂O₅), so whether a level near an edge is in a real film's gap isn't settled.", "check_against_measurements": "In HSE06, eleven vertical levels in amorphous oxides were 0.9 eV from measured absorption, photoemission and detrapping energies (root mean square), which misses our bar of 0.6, though an absorption also has the attraction that these leave out. The error in a change was 1.2 eV, against 2.1 for predicting none. HSE06's thermodynamic levels in two silicate glasses failed against redox potentials in melts: under 80% of pairs were in order, and changes were worse than predicting none. A melt compensates each charge and these cells don't, and the errors follow the defect's charge, by about 1 eV for each unit.", "definitions": "A level is the Fermi level at which two relaxed charges are equal in energy, whatever barrier lies between them. A vertical level keeps the atoms of its first charge, and has no attraction between electron and hole. Each method's edges are its own highest filled and lowest empty levels of the same cell with nothing added. They can be tail states, and they and the film's own traps can lie on the miscoordinated atoms that a fast quench leaves. U is the level at which a charge gains an electron less that at which it loses one. It is given only at sites where every carrier is on or beside the defect, and the spin on the Ce changes in both steps with no bond between anions made or broken, so its mean needn't be the difference of the mean levels. A carrier counts as spread if under about half of it lies in a sphere of 15 atoms' volume. So small a cell can't hold a shallow, hydrogen-like state. A state with no unpaired electron is spin-restricted. Each method has its own state of each charge, which is the lowest that it found, except that one with a spread carrier has to be 0.7 eV lower to count, and one with a carrier trapped elsewhere 0.5 eV. Charges that weren't tried can be lower, as the film itself can trap further carriers. A bond is any contact within 0.45 Å of the covalent radii's sum that no third atom bridges at over 80°. Formation energies have the Fermi level at the method's own valence edge, and exchange atoms with fcc Ce and ω-Ti. They leave out what the glass itself gained, where undoing the defect shows a gain. If the Ce held all the change, its formal valence would be the charge plus 4. An atom's spin or share is that in its Voronoi cell.", "charges_tried": ["+1", "0", "−1"], "site": "5 of 6", "place_angstrom": [9.52, 2.36, 8.8], "bonds_of_the_Ti_that_was_there_in_r2scan": "O at 1.73, O at 1.86, O at 1.92, O at 1.93, O at 2.02 Å", "the_host_cells_atoms_by_number_of_bonds_in_r2scan": {"O": {"2": 16, "3": 49, "4": 7}, "Ti": {"5": 12, "6": 21, "7": 3}}, "structure_before_relaxing_made_from_the_r2scan_host": {"lattice_angstrom": [[10.598, 0.088, -0.123], [0.089, 10.547, -0.091], [-0.128, -0.089, 11.126]], "positions_angstrom": {"O1": [3.13, 9.48, 5.54], "O2": [3.75, 8.34, 9.42], "O3": [0.63, 1.91, 8.08], "O4": [7.34, 2.26, 3.4], "O5": [7.53, 2.37, 9.15], "O6": [6.27, 10.16, 5.37], "O7": [8.81, 9.53, 0.02], "O8": [8.12, 7.13, 4.63], "O9": [8.92, 0.26, 5.01], "O10": [9.63, 1.46, 10.42], "O11": [5.44, 4.07, 9.72], "O12": [1.95, 5.38, 2.14], "O13": [6.67, 7.08, 6.96], "O14": [5.39, 8.2, 3.67], "O15": [3.64, 4.04, 0.66], "O16": [0.79, 0.66, 3.8], "O17": [9.02, 5.43, 6.49], "O18": [6.1, 1.52, 6.97], "O19": [10.34, 7.64, 5.94], "O20": [7.91, 5.31, 10.35], "O21": [2.17, 3.1, 3.22], "O22": [5.11, 6.12, 11.08], "O23": [2.23, 6.89, 5.01], "O24": [5.13, 3.42, 3.04], "O25": [3.52, 4.98, 4.67], "O26": [7.21, 5.79, 2.03], "O27": [8.35, 9.03, 6.47], "O28": [0.64, 10.0, 6.58], "O29": [6.01, 10.56, 2.42], "O30": [3.5, 0.93, 7.66], "O31": [9.66, 4.08, 8.82], "O32": [0.9, 4.98, 6.38], "O33": [2.56, 6.31, 10.87], "O34": [4.18, 6.16, 2.51], "O35": [1.37, 2.35, 0.89], "O36": [4.38, 1.67, 1.07], "O37": [5.25, 1.43, 9.38], "O38": [9.12, 7.21, 8.45], "O39": [0.69, 5.95, 9.11], "O40": [3.6, 5.98, 8.48], "O41": [7.16, 1.04, 0.64], "O42": [3.0, 0.09, 2.86], "O43": [9.89, 7.13, 0.0], "O44": [0.43, 8.78, 4.14], "O45": [6.05, 5.76, 4.3], "O46": [0.76, 10.27, 1.14], "O47": [2.78, 3.23, 9.5], "O48": [1.81, 7.35, 7.38], "O49": [5.58, 9.85, 10.35], "O50": [8.08, 4.43, 4.51], "O51": [7.53, 10.13, 8.44], "O52": [6.28, 7.63, 9.26], "O53": [3.29, 3.84, 7.0], "O54": [4.33, 6.8, 6.23], "O55": [10.52, 4.6, 0.42], "O56": [8.95, 1.49, 7.19], "O57": [2.75, 0.55, 10.2], "O58": [6.61, 8.27, 1.22], "O59": [4.0, 8.55, 0.94], "O60": [9.91, 2.73, 2.27], "O61": [2.97, 8.24, 3.13], "O62": [1.12, 8.0, 1.58], "O63": [0.93, 8.61, 9.83], "O64": [8.27, 8.79, 3.0], "O65": [1.73, 1.91, 5.9], "O66": [6.5, 4.29, 7.0], "O67": [9.08, 0.44, 2.24], "O68": [4.9, 9.3, 7.54], "O69": [9.97, 2.68, 5.0], "O70": [6.81, 3.5, 1.24], "O71": [4.1, 1.34, 4.84], "O72": [-0.13, 4.94, 3.57], "Ti73": [7.53, 0.26, 6.55], "Ti74": [-0.62, 4.42, 5.19], "Ti75": [2.81, 5.58, 6.51], "Ti76": [0.62, 4.04, 2.14], "Ti77": [2.39, 1.54, 4.17], "Ti78": [2.83, 2.16, 11.14], "Ti79": [10.36, 1.41, 0.96], "Ti80": [6.63, 4.93, 0.08], "Ti81": [4.56, 0.14, 6.1], "Ti82": [7.0, 7.32, 3.13], "Ti83": [5.91, 1.85, 1.92], "Ti84": [4.88, 7.5, 7.9], "Ti85": [9.0, 1.65, 3.63], "Ti86": [9.2, 8.66, 4.8], "Ti87": [9.77, 5.48, 10.18], "Ti88": [4.16, 10.36, 9.14], "Ti89": [2.43, 2.4, 7.66], "Ti90": [1.58, 8.54, 5.8], "Ti91": [3.72, 4.79, 10.17], "Ti92": [6.8, 0.66, 9.95], "Ti93": [6.84, 4.29, 3.14], "Ti94": [7.78, 9.87, 1.47], "Ti95": [1.46, 9.57, 2.8], "Ti96": [2.67, 6.98, 1.54], "Ti97": [10.57, 8.75, 0.02], "Ti98": [10.46, 6.39, 7.28], "Ti99": [7.19, 5.58, 5.88], "Ti100": [4.5, 9.42, 2.48], "Ti101": [0.01, 1.09, 6.36], "Ti102": [2.07, 7.3, 9.3], "Ti103": [7.72, 8.19, 8.07], "Ti104": [3.97, 6.92, 4.31], "Ti105": [6.11, 2.94, 8.19], "Ti106": [3.55, 4.41, 2.94], "Ti107": [5.35, 7.99, 10.91], "Ce108": [9.52, 2.36, 8.8]}}, "gap_in_hse06_ev": 4.22, "gap_in_r2scan_ev": 2.98, "levels": [{"charges": "+1/0", "above_valence_edge_in_hse06_ev": 0.79, "below_conduction_edge_in_hse06_ev": 3.42, "above_valence_edge_in_r2scan_ev": 0.16, "notes_on_hse06": ["Here the spin changes on the atoms beside the Ce, and hardly on the Ce itself."]}, {"charges": "0/−1", "above_valence_edge_in_hse06_ev": 2.87, "below_conduction_edge_in_hse06_ev": 1.35, "above_valence_edge_in_r2scan_ev": 2.46}], "vertical_levels": [{"from_charge": "+1", "to_charge": "0", "above_valence_edge_in_hse06_ev": 2.38, "below_conduction_edge_in_hse06_ev": 1.84}, {"from_charge": "0", "to_charge": "−1", "above_valence_edge_in_hse06_ev": 4.12, "below_conduction_edge_in_hse06_ev": 0.1}, {"from_charge": "−1", "to_charge": "0", "above_valence_edge_in_hse06_ev": 1.69, "below_conduction_edge_in_hse06_ev": 2.53}], "states_in_hse06": [{"charge": "+1", "unpaired_electrons": 1, "carriers": "on or beside the defect", "lowest_of_the_charges_tried_at_fermi_levels": "below 0.79 eV", "formation_energy_in_r2scan_ev": 0.12, "correction_included_in_hse06_ev": 0.26, "bonds_of_the_added_Ce": "O at 2.07, O at 2.11, O at 2.14, O at 2.19, O at 2.25, O at 3.03 Å", "atoms_with_most_spin": [{"atom": "O31", "spin": 0.61, "from_the_added_atom_angstrom": 2.2, "bonds": "Ti at 2.04, Ti at 2.08, Ce at 2.25 Å"}, {"atom": "O39", "spin": 0.35, "from_the_added_atom_angstrom": 3.8, "bonds": "Ti at 1.97, Ti at 2.00, Ti at 2.05 Å"}], "other_minima": [{"uncorrected_energy_over_this_in_hse06_ev": -0.12, "unpaired_electrons": 1, "carriers": "some trapped elsewhere in the film"}], "unpaired_electrons_tried_in_either_method": [1], "starts": {"HSE06": 4, "r²SCAN": 16}, "largest_force_ev_per_angstrom": 0.046, "relaxed_positions_of_atoms_that_moved_over_0.15_angstrom": {"O1": [3.08, 9.35, 5.47], "O3": [0.84, 1.97, 8.03], "O5": [7.57, 2.44, 9.3], "O6": [6.25, 10.2, 5.57], "O7": [8.83, 9.44, 0.16], "O10": [9.54, 1.2, 10.71], "O18": [6.51, 1.79, 6.95], "O30": [3.64, 0.9, 7.54], "O31": [9.91, 4.66, 8.53], "O43": [9.86, 7.11, 0.26], "O55": [10.43, 4.45, 0.28], "O56": [9.15, 1.38, 7.36], "O66": [6.52, 4.44, 7.07], "Ti79": [10.44, 1.32, 1.16], "Ti81": [4.38, -0.07, 6.03], "Ti87": [9.71, 5.66, 10.3], "Ti89": [2.58, 2.41, 7.52], "Ti90": [1.46, 8.43, 5.85], "Ce108": [9.75, 2.49, 9.09]}}, {"charge": "0", "unpaired_electrons": 0, "lowest_of_the_charges_tried_at_fermi_levels": "above 0.79 eV and below 2.87 eV", "formation_energy_in_r2scan_ev": 0.27, "bonds_of_the_added_Ce": "O at 1.99, O at 2.15, O at 2.17, O at 2.26, O at 2.27, O at 2.79, O at 3.15 Å", "unpaired_electrons_tried_in_either_method": [0], "starts": {"HSE06": 3, "r²SCAN": 9}, "largest_force_ev_per_angstrom": 0.017, "relaxed_positions_of_atoms_that_moved_over_0.15_angstrom": {"O1": [3.1, 9.35, 5.45], "O3": [0.92, 1.97, 8.0], "O5": [7.62, 2.46, 9.36], "O6": [6.29, 10.25, 5.61], "O7": [8.78, 9.36, 0.2], "O10": [9.46, 1.13, 10.72], "O18": [6.62, 1.84, 6.97], "O21": [2.15, 3.03, 3.05], "O30": [3.74, 0.94, 7.5], "O31": [9.69, 4.47, 8.58], "O35": [1.32, 2.27, 0.66], "O37": [5.4, 1.43, 9.27], "O43": [9.96, 7.07, 0.2], "O46": [0.78, 10.15, 1.23], "O55": [10.43, 4.41, 0.19], "O56": [9.21, 1.36, 7.4], "O57": [2.86, 0.58, 10.04], "O58": [6.4, 8.4, 1.35], "O66": [6.51, 4.46, 7.08], "Ti73": [7.66, 0.33, 6.61], "Ti79": [10.41, 1.28, 1.13], "Ti81": [4.43, -0.06, 6.0], "Ti87": [9.72, 5.64, 10.18], "Ti88": [4.3, 10.39, 9.06], "Ti89": [2.62, 2.4, 7.47], "Ti98": [10.43, 6.26, 7.35], "Ti105": [6.29, 3.03, 8.24], "Ce108": [9.87, 2.58, 9.19]}}, {"charge": "−1", "unpaired_electrons": 1, "carriers": "on or beside the defect", "lowest_of_the_charges_tried_at_fermi_levels": "above 2.87 eV", "formation_energy_in_r2scan_ev": 2.73, "correction_included_in_hse06_ev": -0.21, "bonds_of_the_added_Ce": "O at 2.21, O at 2.22, O at 2.31, O at 2.40, O at 2.42, O at 2.71, O at 2.76 Å", "atoms_with_most_spin": [{"atom": "Ce108", "spin": 0.98}], "unpaired_electrons_tried_in_either_method": [1], "starts": {"HSE06": 1, "r²SCAN": 7}, "largest_force_ev_per_angstrom": 0.011, "relaxed_positions_of_atoms_that_moved_over_0.15_angstrom": {"O1": [3.13, 9.31, 5.45], "O3": [1.05, 1.89, 7.9], "O5": [7.73, 2.52, 9.38], "O6": [6.33, 10.31, 5.61], "O7": [8.7, 9.35, 0.2], "O10": [9.26, 1.05, 10.73], "O18": [6.75, 1.89, 6.97], "O21": [2.11, 3.03, 2.94], "O25": [3.42, 4.94, 4.53], "O29": [5.9, 10.62, 2.54], "O30": [3.91, 1.0, 7.45], "O31": [9.69, 4.67, 8.58], "O35": [1.24, 2.13, 0.4], "O37": [5.57, 1.43, 9.29], "O39": [0.75, 6.1, 9.21], "O43": [9.95, 7.12, 0.19], "O46": [0.69, 10.17, 1.25], "O47": [2.88, 3.23, 9.38], "O49": [5.74, 9.85, 10.32], "O53": [3.35, 3.96, 6.88], "O55": [10.45, 4.46, 0.24], "O56": [9.3, 1.34, 7.36], "O57": [3.0, 0.59, 9.97], "O58": [6.36, 8.38, 1.4], "O65": [1.89, 1.93, 5.71], "O66": [6.47, 4.48, 7.11], "O71": [4.11, 1.19, 4.71], "Ti73": [7.76, 0.39, 6.62], "Ti77": [2.44, 1.49, 3.97], "Ti78": [2.86, 2.15, 10.99], "Ti79": [10.31, 1.29, 1.08], "Ti81": [4.49, -0.06, 5.95], "Ti87": [9.69, 5.63, 10.2], "Ti88": [4.48, 10.43, 9.04], "Ti89": [2.7, 2.39, 7.37], "Ti92": [7.17, 0.77, 10.03], "Ti98": [10.4, 6.2, 7.43], "Ti100": [4.57, 9.3, 2.43], "Ti105": [6.38, 3.01, 8.3], "Ce108": [10.12, 2.6, 9.25]}}]}